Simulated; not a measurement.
{"formula": "Zr5Zn2", "space_group": "C2/c", "property": "optical response and colour of a metal", "method": {"name": "r²SCAN", "program": "dft", "known_error": "In our tests on 21 metals, its reflectance near 633 nm missed the measured one by 4 percentage points in the median, but by 19 to 28 in copper, TiN and AuAl₂, and in an earlier test by 38 in VN."}, "notes": ["The spectrum is that of independent particles, without local fields or spin–orbit coupling. The free electrons' damping isn't calculated, but taken as 0.1 eV. The transitions between bands are smeared by 0.1 eV, and their lifetimes, which would smooth peaks and dips, are left out.", "A reflectance is a flat surface's at normal incidence, and the colour is that of its mirror reflection in daylight. They and ε are means over polarisations. The film is free-standing and has that mean ε, and the sunlight is AM1.5G. The sphere is far smaller than the wavelength, and a value for a range is a mean over photon energy.", "The lowest plasmon is taken as the first energy at which ε₁ rises through zero with an ε₂ under 2, or under 5 if that zero is sharp. The strongest peak of energy loss can lie far higher. Over 8 eV ε₁ often grazes zero, so the plasmon can be many eV wide, and another zero could have counted. Its energy hasn't been tested against measurement."], "structure": {"cell": {"a": 13.962, "b": 5.226, "c": 7.926, "beta": 96.66}, "sites": [["Zr", "4e", 0, 0.2248, 0.25], ["Zr", "8f", 0.1273, 0.2095, 0.9575], ["Zr", "8f", 0.2293, 0.3487, 0.315], ["Zn", "8f", 0.0766, 0.312, 0.5995]], "relaxed_in": "r²SCAN", "starting_structure": "a calculated one from the Alexandria database"}, "values": {"unscreened_plasma_energy_of_free_electrons_eV": 1.82, "least_unscreened_plasma_energy_over_polarisations_eV": 1.75, "polarisation_of_plasmon_and_onset": "none, as they are those of the mean ε", "lowest_plasmon_eV": 15.58, "interband_onset_eV": null, "reflectance_percent": {"450 nm": 57, "550 nm": 58, "633 nm": 59, "650 nm": 59}, "permittivity_at_633_nm": {"ε1": -0.82, "ε2": 27}, "interband_ε2": {"0.5 eV": 71, "0.75 eV": 53, "1 eV": 48, "1.25 eV": 39, "1.5 eV": 33, "2 eV": 26, "3 eV": 17, "5 eV": 6.6}, "plasmonic_quality_−ε1/ε2_at_633_nm": 0.03, "colour_CIELAB": {"L*": 81, "a*": 0, "b*": 1, "C*": 1}, "sunlight_absorbed_by_an_opaque_piece_percent": 39, "daylight_through_a_10_nm_film_percent": 18, "width_of_hyperbolic_range_eV": 0.0, "absorption_of_a_small_sphere_in_water_um2_per_um3": {"400 to 700 nm": 12, "700 to 1350 nm": 3.8}, "mean_interband_ε2_from_800_to_2500_nm": 46}, "ground_state": {"method": "r²SCAN", "program": "dft", "energy_above_hull_meV_per_atom": 55, "magnetic_order": "none"}, "notes_on_the_results": {"notes": ["The free electrons' plasma energy is 1.82 eV (1.9 at 23° from c, 1.8 along b and 1.8 at 17° from a). With the transitions between bands, the lowest plasmon lies at 15.58 eV, where the mean ε₁ rises through zero and ε₂, with the free electrons' part, is 0.43.", "The mean ε₂ of the transitions between bands is already over 1 at 0.3 eV, the lowest energy that is looked at, so no onset is given. A clear window, in which it stays under 1 just above the plasmon, is looked for only where the plasmon lies under 5 eV.", "The absorption of a small sphere of it in water has no strong, clear peak between 0.5 and 5 eV, but rises to 79 μm² per μm³ by 5 eV. The sphere's plasmon needs ε₁ near −3.5 and a small ε₂.", "From 1.08 eV to 1.89 eV, ε₁ is negative for one polarisation and positive for another, and that is the widest of several such stretches. But to count as hyperbolic it has to be larger in size than ε₂ in both, and no such range is 0.05 eV wide. Within that stretch it comes nearest at 1.36 eV, where ε is −4.9 + 37i along c and 9.5 + 38i along b."]}, "run_times": {"this_property": ["r²SCAN single point with independent-particle optics (14 atoms, 240 k-points, 120-point k-mesh for the optics, 217 bands, k·p interpolation between the k-points): 60 s on 16 vCPUs (AMD EPYC)."]}}